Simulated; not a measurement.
{"material": "amorphous Hf₅₉Ti₄₁ oxide", "nominal_atomic_percent": {"Hf": 19.67, "O": 66.67, "Ti": 13.67}, "how_its_cells_were_made": "The learned potential PET-MAD-S 1.6 cooled 6 melts of about 102 atoms (starting temperature 4100 to 4400 K) at 89 to 97 K/ps, with its pressure corrected to DFT's, to 45% of their starting temperature, and then to 300 K in a few ps. VASP, in r²SCAN+rVV10 without spin, then relaxed each glass's atoms and volume at 0 K. Springs kept the hot anions from pairing. So fast a quench leaves more disorder than a real glass has, and the composition may really crystallise or unmix.", "cell": "Number 6 of 6. One cell's values scatter about the glass's.", "atoms_in_the_cell": {"Hf": 20, "O": 66, "Ti": 13}, "structure": {"method": "A learned potential's quench, last relaxed in r²SCAN+rVV10 by our DFT code.", "cubic_cell_side_angstrom": 10.586, "positions_angstrom": {"Hf": [[7.69, 2.53, 4.32], [2.99, 4.93, 1.27], [10.38, 1.53, 7.23], [7.02, 5.33, 6.05], [4.52, 2.5, 8.44], [8.88, 1.74, 1.49], [7.77, 3.05, 9.21], [0.75, 7.16, 2.22], [8.34, 7.59, 2.68], [10.42, 5.4, 7.07], [3.4, 0.66, 5.82], [9.04, 6.79, 10.08], [4.87, 7.95, 6.01], [9.36, 9.85, 9.16], [5.73, 5.61, 9.09], [0.53, 3.72, 9.54], [2.32, 0.3, 9.26], [9.26, 8.34, 6.28], [5.39, 1.9, 0.95], [10.27, 4.54, 3.89]], "O": [[1.26, 2.1, 8.65], [6.15, 3.78, 5.0], [10.55, 8.63, 10.49], [4.97, 9.93, 4.46], [10.36, 5.62, 9.15], [3.42, 2.67, 6.7], [2.07, 6.68, 0.73], [10.3, 0.58, 2.66], [6.23, 2.76, 2.71], [3.76, 0.58, 7.86], [1.65, 4.69, 7.95], [9.48, 3.1, 10.54], [7.67, 0.72, 3.04], [6.97, 4.31, 7.75], [0.87, 4.69, 5.5], [4.3, 4.54, 7.99], [5.81, 6.62, 7.28], [4.38, 8.18, 1.61], [9.65, 6.37, 3.77], [3.38, 4.32, 4.77], [9.74, 1.68, 5.19], [4.13, 5.7, 10.42], [3.16, 9.11, 6.43], [7.9, 8.23, 0.6], [9.15, 3.17, 2.89], [4.28, 1.83, 4.44], [1.9, 8.99, 1.99], [7.3, 1.92, 0.32], [1.46, 1.15, 6.01], [9.01, 8.01, 8.4], [1.53, 2.13, 3.27], [3.72, 1.73, 10.17], [8.75, 1.34, 8.53], [6.08, 6.75, 4.77], [6.31, 1.74, 8.07], [10.01, 8.69, 2.48], [2.9, 9.04, 9.74], [3.9, 7.76, 4.07], [8.9, 10.19, 7.0], [6.9, 6.17, 2.31], [8.66, 4.19, 5.18], [1.49, 7.35, 4.16], [1.47, 0.67, 0.57], [1.71, 3.51, 0.6], [0.54, 10.37, 8.3], [7.58, 5.47, 9.9], [9.79, 3.5, 7.77], [0.51, 7.41, 6.66], [9.72, 6.35, 1.31], [5.68, 3.47, 9.95], [8.16, 8.73, 4.62], [9.41, 0.2, 0.36], [3.86, 3.14, 1.94], [5.38, 7.71, 9.74], [7.07, 0.99, 5.52], [2.32, 10.17, 4.27], [3.69, 0.58, 2.1], [6.2, 9.37, 6.65], [8.69, 6.37, 6.46], [6.55, 8.69, 2.81], [5.68, 10.52, 0.66], [1.52, 5.24, 2.85], [4.19, 5.59, 2.8], [3.25, 6.41, 6.09], [7.22, 9.89, 9.08], [0.12, 9.52, 5.26]], "Ti": [[6.84, 10.07, 4.18], [2.97, 4.47, 6.71], [1.61, 8.49, 5.59], [3.48, 9.55, 2.91], [4.73, 3.35, 3.8], [3.62, 7.67, 0.04], [2.92, 6.06, 4.25], [0.25, 9.86, 1.26], [2.34, 1.89, 1.71], [7.11, 0.21, 7.32], [5.51, 7.06, 2.93], [0.5, 0.74, 4.32], [6.41, 9.1, 10.5]]}}, "density": {"method": "The volume that VASP's r²SCAN+rVV10 gave after the learned potential's quench.", "known_error": "It was 4% from the measured density (root mean square) in 45 oxide glasses and dense films.", "g_per_cm3": 7.35}, "thermal_conductivity": {"method": "Calculated by the harmonic theory of Allen and Feldman, in r²SCAN+rVV10 without spin, by our plane-wave PAW DFT code. That relaxed the cell's atoms again at its volume, to 0.003 eV/Å, and found its force constants by perturbation theory, at 500 eV and Γ. They were interpolated to 4×4×4 wavevectors, with the long-ranged forces of the Born charges. A mode's diffusivity sums its couplings to the others by the heat flux, and we gave that sum's delta function a Gaussian's standard deviation of 1.2 meV, which is four spacings of the lower half of the modes. The modes have Bose–Einstein statistics, and the structure is frozen at every temperature. Anharmonicity, the long free paths of sound waves, any electrons' heat and a film's interfaces are left out.", "known_error": "It usually reads low, and it failed its check on films. For about 55 bulk oxide glasses at room temperature, it gave a median 0.8 of the measured value, and 0.65 to 1.1 for eight in ten. About a quarter of those were measured as diffusivities, which we multiplied by our own heat capacities. For 19 oxide and nitride films the median was 0.8 too, but that range was 0.5 to 1.6, and it predicted the changes between one laboratory's films no better than assuming none. In–Zn and In–Ga–Zn oxides read 0.45 to 0.75, and no oxide of Hf or Zr could be checked. Other temperatures are nearly unchecked, and the cold values can be much lower still, as Si₃N₄'s was at 100 K.", "at_300_k_w_per_m_k": 0.885, "along_x_y_and_z_at_300_k_w_per_m_k": [0.91, 0.882, 0.864], "by_temperature_w_per_m_k": {"100 K": 0.402, "150 K": 0.577, "200 K": 0.712, "250 K": 0.812, "300 K": 0.885, "400 K": 0.978, "500 K": 1.03, "600 K": 1.06}}, "dielectric_response": {"method": "Perturbation theory in r²SCAN+rVV10 by our DFT code, on a shifted 2×2×2 mesh, with the ions' part from the harmonic modes at Γ. One soft mode can dominate that part in a cell.", "known_error": "These weren't themselves checked against measurements. In 356 oxide cells both constants were a median 2% above those of a method in VASP, whose static constant erred by about 25% against measured oxides. That one was 1.6 to 1.8 times too high for five of nine films with much La or Zr, and only 0.4 to 0.6 of the four highest measured constants, those of Nb₂O₅, SrTa₂O₆, LaLuO₃ and a bismuth borate.", "electronic_dielectric_constant": 4.76, "static_dielectric_constant": 23.5, "mean_born_charges_e": {"Hf": 5.23, "O": -2.54, "Ti": 4.84}}, "run_times": ["r²SCAN+rVV10 relaxation, perturbation theory with a field and Allen–Feldman sums in our DFT code (99 atoms): 694 s on 16 vCPUs (AMD EPYC)."]}